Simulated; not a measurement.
{"formula": "Ag2InGaO4", "space_group": "P-3m1", "property": "self-trapping of a carrier as a small polaron", "of": {"carrier": "electron"}, "method": {"name": "r²SCAN supercell at one k-point, searched from several distortions in PBEsol, with the carrier's self-interaction avoided by taking its energy from an orbital of the distorted, neutral cell and its forces from a run with a twentieth of it", "program": "VASP 6.6.1, with our DFT code for the permittivities", "known_error": "In 34 cases in oxides and halides, of which only three were free holes, it agreed with measurement on whether a carrier traps itself."}, "notes": ["A starting distortion around a single atom was calculated for Ag, In and Ga, and for no other element.", "Only a few of the crystal's bonds and sites were distorted, so a trap elsewhere isn't ruled out.", "The remaining notes are on the crystal's structure and ground state.", "r²SCAN puts Cu's and Ag's filled d levels too high, so such a compound's gap is typically 0.8 to 1.5 eV too narrow, and can close."], "values": {"trapping_energy_eV": 0.0}, "structure": {"cell": {"a": 3.129, "c": 12.581}, "sites": [["Ag", "2d", "1/3", "2/3", 0.2575], ["In", "1a", 0, 0, 0], ["Ga", "1b", 0, 0, 0.5], ["O", "2d", "1/3", "2/3", 0.0915], ["O", "2d", "1/3", "2/3", 0.4242]], "relaxed_in": "r²SCAN", "starting_structure": "a calculated one from the Open Quantum Materials Database"}, "ground_state": {"method": "r²SCAN", "program": "our DFT code", "energy_above_hull_meV_per_atom": 49, "magnetic_order": "none"}, "notes_on_the_results": {"notes": ["The supercell has 96 atoms, and its images lie 10.8 Å apart. In that cell, at one mean-value k-point, away from Γ, VASP relaxed four starting distortions with PBEsol, in which none bound the electron, and then the likeliest of them with r²SCAN. In r²SCAN, at that k-point, the undistorted cell's lowest empty orbital is 40% on Ag, 35% on O, 14% on In and 11% on Ga, counting only what lies within spheres about the atoms, which would miss much of it if it is s-like.", "No self-trapped electron was found. From the likeliest starting structure it spread too far to count as localised in both functionals, even when the forces that it exerts on the atoms were artificially increased. So the trapping energy is given as 0. A large polaron, wider than the cell, isn't ruled out."]}, "run_times": {"this_property": ["Our DFT code, r²SCAN single point (8 atoms, 144 k-points): 5 s on 4 vCPUs (Intel Xeon 6975P-C).", "Our DFT code, r²SCAN DFPT Γ-point phonons, permittivity and Born charges with their ground state (8 atoms, 225 k-points, further k-points of its own for the field's response): 2.6 min on 4 vCPUs (Intel Xeon Platinum 8488C)."]}}